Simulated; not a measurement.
{"fragment": "Al(CH3)Cl", "formula": "AlCH3Cl", "covered_by": "Al(CH3)*, 6 in the cell, or 5.9 a nm²", "face": "RhAl(110)", "about": "Part of a network of reactions for the thermal atomic layer deposition of RhAl on itself. The slab was cut from the crystal at rev-vdW-DF2's lattice (a = 2.990 Å), and is 6.4 Å thick, with its lowest 50% of atoms held and Al and Rh outermost. In rev-vdW-DF2 it had the lowest surface energy of 8 endings of 5 low-index faces that aren't polar, each in its smallest cell, at chemical potentials midway between those of the film's equilibria with its two neighbouring solids. In rev-vdW-DF2's tests of this slab with Cl, CO and an adatom, a finer k-mesh than the energies' moved an energy of adsorption by up to 0.04 eV (2.3%), a wider cell (where the site was the same) by 0.009 eV (0.5%), and more held layers by 0.06 eV (3.7%), where the percentages are of those energies' mean size.", "method": "Plane-wave PAW DFT in our DFT code. rev-vdW-DF2 made the structures and vibrations, from starts that learned potentials proposed, and r²SCAN+rVV10, optB88-vdW and RPBE are single points on those structures. optB88-vdW is close kin to rev-vdW-DF2, so their agreement shows little. RPBE has no dispersion, so it binds large fragments too weakly, to the slab and to each other. A star marks what is adsorbed. Energies are electronic, with no zero-point energy unless they say so. PET-MAD ran with D3 dispersion. The slab is Al32Rh32, with its lowest 32 atoms held, in a cell of 1.01 nm² by 25 Å, with a dipole correction. Its k-mesh is 2×2 shifted for structures and 3×3 for energies, which are extrapolated from a Gaussian smearing of 0.2 eV. Each energy had a search for lower electronic states. rev-vdW-DF2's also tested for a magnet, and the other methods have spin only where it found one. In a bond or a structure the slab's atoms are marked (s) and the layer's (l), and z is from the slab's highest atom under the layer alone. Atoms count as bonded within 1.22 times the sum of their covalent radii plus 0.1 Å, and hollows of different stacking aren't told apart. Wavenumbers are with the slab held still, so by the reduced mass the stretch of a bond to one of its atoms is too low, by up to about half where that atom is much the lighter. The layer is held still too, so the stretch of a heavy atom's bond to one of its light atoms can be several times too low. The layer's copies are spectators, and whatever the equation names is added to them. Every structure has that same count, which stay whole on the slab but are arranged anew, and its energy is taken against the layer alone, as its own search arranged it, which needn't be the lowest way. What is added can squeeze the spectators into the rest of a small cell, which can cost more than on a wide face at this coverage. Only a metal atom that is added, bare or in a complex, may bond to spectators, and not if one of its ligands is their like. Any other bond to one counts as another species, and so as another step. Whether such a layer would form, or last at a process's temperature, isn't tested here.", "the_layer_alone_in_rev-vdW-DF2": {"copies_by_their_bonds": {"Al to 2 Al and 2 Rh": 6}}, "known_errors": ["Against 9 binding energies of H, O and small molecules on Ru, Rh and Ir, derived from measurements, the mean absolute error was 0.33 eV (29% of the mean size) in rev-vdW-DF2, 0.49 (43%) in r²SCAN+rVV10, 0.33 (29%) in optB88-vdW and 0.29 (25%) in RPBE. In rev-vdW-DF2, all of them were too strong. RPBE's error is mostly that of NH₃ and two alkanes, which it binds too weakly or not at all. In rev-vdW-DF2, 7 differences between them of over 0.2 eV (0.61 on average) were 25% off, and 100% had the right sign. So rev-vdW-DF2 missed our pass mark (0.2 eV and 25%, with differences under 50% off and 85% right in sign). Trends between faces are barely tested. No measured case had a halogen, a precursor or a large ligand, or was on Mo or a compound.", "In all 26 whole reactions that were checked against tabulated enthalpies (of metal halides, carbonyls and RuO₄), all four methods put the way from the gaseous precursor to the film too far uphill, by a mean 1.6 to 1.9 eV a molecule (47% to 57% of the mean size). Their spread doesn't show this error, and how it's shared among the steps is unknown.", "That check is of clean faces. Among spectators only two values were checked, water's binding among O on Ru and CO's barrier to burning among O on Rh (with 0.44 of a layer, against the measured 0.5), and the mean absolute error was 0.18 eV (20% of the mean size) in rev-vdW-DF2, 0.33 (37%) in r²SCAN+rVV10, 0.18 (21%) in optB88-vdW and 0.27 (30%) in RPBE. These are too few for a pass.", "A lower arrangement may exist. A fragment that is no step's reactant has seldom had such a start.", "Of 161 random states and tops on covered faces, a search twice as long from another seed found one lower by over 0.1 eV for 29 (18%), by 1.12 eV at most, and only a higher one for 25. It found one for 1 of the 2 that had none.", "In 14 random cases with no spin in the narrower cells, VASP's r²SCAN+rVV10 gave the saddles' heights over their two ends within 0.008 eV of this program's on average (1.0% of their mean size), and 0.04 eV at worst."], "search": "The learned potential PET-MAD relaxed 72 starts, and then 32 changes to the lowest. Some were set aside, as it bonded to a spectator (40 starts); a spectator broke up (1 start). Another learned potential relaxed the lowest again. DFT relaxed 3 of the proposed structures.", "reaction": "Al(solid) + CH4(g) + HCl(g) → Al(CH3)Cl* + H2(g)", "its_energy_eV": {"covered": {"rev-vdW-DF2": -1.86, "r²SCAN+rVV10": -2.07, "optB88-vdW": -2.05, "RPBE": -0.41, "range": "1.66 eV, 104% of their mean size (0.21 eV without RPBE)", "signs": "agree"}, "clean": {"rev-vdW-DF2": -2.16, "r²SCAN+rVV10": -2.26, "optB88-vdW": -2.34, "RPBE": -1.48}}, "rise_from_the_clean_face_eV": {"rev-vdW-DF2": 0.3, "r²SCAN+rVV10": 0.19, "optB88-vdW": 0.29, "RPBE": 1.07, "range": "0.88 eV, 190% of their mean size (0.11 eV without RPBE)", "signs": "agree"}, "in_rev-vdW-DF2": {"bonded": "Al to 2 Al and 2 Rh; Al to a spectator's Al (×2)", "bonded_on_the_clean_face": "Al to 2 Al and 2 Rh; Cl to 1 Al", "bonds_to_the_slab_Å": {"Al1–Rh(s)": [2.54, 2.54], "Al1–Al(s)": [2.96, 3.01]}, "own_bonds_Å": {"Al1–C2": 1.99, "C2–H3": 1.1, "C2–H4": 1.1, "C2–H5": 1.1, "Al1–Cl6": 2.26}, "bader_charge_e": 0.44, "bader_charges_e": {"Al1": 2.03, "C2": -0.69, "H3": -0.03, "H4": 0.01, "H5": -0.04, "Cl6": -0.84}, "work_function_eV": {"the_layer_alone": 3.98, "with_it": 4.22}, "wavenumbers_cm-1": "87 111 118 126 148 164 225 244 355 588 618 634 1159 1394 1399 2910 2975 2998", "to_the_nearest_spectators_Å": ["Al1–Al(l) 2.98", "Al1–Al(l) 2.98", "C2–Al(l) 3.46"], "structure_Å": "Al1 0.00 0.00 2.01; C2 -1.09 0.76 3.49; H3 -2.12 0.36 3.48; H4 -0.67 0.53 4.48; H5 -1.17 1.86 3.42; Cl6 1.68 -1.19 2.95; Al(s) -1.73 1.23 -0.13; Al(s) 1.79 -1.27 0.03; Rh(s) -0.86 -1.21 -0.06; Rh(s) 0.85 1.21 -0.06; Al(l) 1.79 2.38 1.88; Al(l) -1.64 -2.49 1.88; Al(l) -3.60 2.55 1.92"}, "run_times": ["a search for a fragment's layers with the learned potential PET-MAD (124 atoms): 4,062 s on 16 vCPUs (AMD EPYC).", "anneals by molecular dynamics, and relaxations with a learned potential, and not DFT (94 atoms): 53 s on one shared H100.", "relaxations with a learned potential, and not DFT, 2 runs (94 to 100 atoms): 1 to 2 s each on one shared H100.", "rev-vdW-DF2 relaxation of a slab in our DFT code, 8 runs (94 to 100 atoms): 74 to 347 s each on 16 vCPUs (AMD EPYC, Intel Xeon).", "rev-vdW-DF2 single point on a slab in our DFT code, with a search for lower electronic states, 3 runs (94 to 100 atoms): 23 to 240 s each on 16 vCPUs (AMD EPYC).", "a search for a fragment's poses with the learned potential PET-MAD (70 atoms): 382 s on 16 vCPUs (AMD EPYC).", "a search for a fragment's poses among spectators with the learned potential PET-MAD (100 atoms): 393 s on 16 vCPUs (AMD EPYC).", "r²SCAN+rVV10 single point on a slab in our DFT code, with a search for lower electronic states, 2 runs (94 to 100 atoms): 139 to 149 s each on 16 vCPUs (AMD EPYC, Intel Xeon).", "optB88-vdW single point on a slab in our DFT code, with a search for lower electronic states, 2 runs (94 to 100 atoms): 48 to 79 s each on 16 vCPUs (AMD EPYC, Intel Xeon).", "RPBE single point on a slab in our DFT code, with a search for lower electronic states, 2 runs (94 to 100 atoms): 35 to 44 s each on 16 vCPUs (AMD EPYC).", "rev-vdW-DF2 force constants of an adsorbate by finite differences in our DFT code (100 atoms): 929 s on 16 vCPUs (Intel Xeon)."]}